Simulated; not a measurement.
{"formula": "CsNO3", "space_group": "P3_1", "property": "relaxed structure and ground state", "method": {"name": "r²SCANh", "program": "dft", "in_general": "The crystal is relaxed with density functional theory in a plane-wave PAW code, using r²SCANh, a hybrid of r²SCAN with a tenth of exact exchange, with spin. DFT starts from a learned potential's guess (PET-MAD or PET-OMat) where that lies near the starting structure, and from the starting structure too where the guess goes far. A few collinear magnetic orders are tried wherever a moment survives, and the relaxation keeps the starting symmetry unless such an order lowers it. All this is at 0 K, for perfectly ordered crystals, without zero-point energy, spin–orbit coupling, a Hubbard U or long-range dispersion forces. Here r²SCAN relaxes each crystal first and searches its magnetic orders. r²SCANh then relaxes it again on a coarser k-mesh, and its energy is corrected to the usual mesh by the change that r²SCAN shows between the two. That leaves an error of about 2 meV per atom in an insulator, and up to 20 in a metal. Where both functionals give a crystal no moments and a gap of over 0.15 eV, and r²SCAN shows that the coarser mesh displaces its structure, that is corrected in the same way."}, "structure": {"cell": {"a": 10.867, "c": 7.698}, "sites": [["Cs", "3a", 0.0988, 0.2209, 0], ["Cs", "3a", 0.1097, 0.5549, 0.3496], ["Cs", "3a", 0.4453, 0.2296, 0.3712], ["N", "3a", 0.0966, 0.8981, 0.1349], ["N", "3a", 0.1357, 0.5978, 0.8253], ["N", "3a", 0.4671, 0.2269, 0.9029], ["O", "3a", 0.0138, 0.2351, 0.4291], ["O", "3a", 0.0688, 0.8177, 0.2616], ["O", "3a", 0.0758, 0.4683, 0.7989], ["O", "3a", 0.102, 0.6477, 0.9508], ["O", "3a", 0.1097, 0.1065, 0.3778], ["O", "3a", 0.2321, 0.6817, 0.7244], ["O", "3a", 0.4218, 0.3082, 0.9413], ["O", "3a", 0.423, 0.1491, 0.773], ["O", "3a", 0.5596, 0.2235, -0.0027]], "relaxed_in": "r²SCANh", "starting_structure": "a calculated one from the Materials Project", "before_relaxation": {"space_group": "P3_1", "cell": {"a": 10.846, "c": 7.681}, "sites": [["Cs", "3a", 0.099, 0.2217, 0], ["Cs", "3a", 0.1089, 0.5537, 0.3512], ["Cs", "3a", 0.4451, 0.2305, 0.3765], ["N", "3a", 0.0977, 0.8997, 0.1348], ["N", "3a", 0.136, 0.5983, 0.8257], ["N", "3a", 0.4677, 0.2278, 0.9083], ["O", "3a", 0.0091, 0.2324, 0.4275], ["O", "3a", 0.0718, 0.8179, 0.2624], ["O", "3a", 0.0745, 0.4668, 0.8003], ["O", "3a", 0.103, 0.6503, 0.9523], ["O", "3a", 0.1097, 0.1049, 0.3781], ["O", "3a", 0.2337, 0.6821, 0.7225], ["O", "3a", 0.4222, 0.3107, 0.9466], ["O", "3a", 0.4229, 0.1486, 0.7768], ["O", "3a", 0.561, 0.224, 0.0044]]}}, "values": {"volume_Å3_per_atom": 17.49, "density_g_per_cm3": 3.7, "formation_energy_eV_per_atom": -1.053, "band_gap_eV": 5.11, "least_direct_gap_eV": 5.12, "magnetic_order": "none"}, "notes_on_the_results": {"notes": ["Relaxed CsNO₃: space group P3_1, 45 atoms in the primitive cell, 17.49 Å³ per atom, 3.70 g/cm³", "Neighbours: Cs1 and Cs3 have 12 O at 3.13 to 3.56 Å [more O from 4.16 Å]. Cs2 has 11 O at 3.15 to 3.55 Å [1 more O at 3.74 Å]. N1, N2 and N3 have 3 O at 1.24 to 1.26 Å. O1, O2, O4, O5, O6, O7, O8 and O9 have 1 N at 1.24 to 1.26 Å and 4 Cs at 3.13 to 3.56 Å. O3 has 1 N at 1.24 Å and 3 Cs (1 at 3.16, 1 at 3.22 and 1 at 3.55 Å). The shortest Cs–N distance is 3.59 Å.", "Formation energy: −1.053 eV per atom, from bcc Cs (space group Im-3m), N₂ molecules and O₂ molecules.", "Magnetism: no moments.", "r²SCAN had relaxed the crystal to 17.56 Å³ per atom.", "Band gap (r²SCANh): 5.11 eV, indirect, from Γ to L. The least direct gap is 5.12 eV, at L. The nitrate ion also absorbs light near 4.1 eV, by an excitation within the ion, which a band gap leaves out (in water at 303 nm: Holliman et al., 2017, Sci. Rep. 7, 11105). On this structure r²SCAN's gap is 4.05 eV, and its least direct gap is 4.06 eV."]}, "run_times": {"this_calculation": ["The learned potential PET-MAD, first guess at the structure, which DFT may not use (45 atoms): 22 s on 4 vCPUs (Intel Xeon).", "r²SCAN single point, 3 runs (45 atoms): from 12 s (12 k-points, spin-polarised) to 18 s (48 k-points) on 16 vCPUs (AMD EPYC), summing to 47 s.", "r²SCAN single point (45 atoms, 9 k-points): 21 s on 4 vCPUs (Intel Xeon).", "r²SCAN relaxation (45 atoms, 12 k-points, 5 steps): 23 s on 16 vCPUs (Intel Xeon).", "r²SCANh relaxation (45 atoms, 9 k-points, 5 steps): 57 s on 16 vCPUs (AMD EPYC).", "r²SCAN single point with band energies, 2 runs (45 atoms, 12 k-points): 14 s (bands at 13 k-points) and 39 s (bands at 16 k-points) on 16 vCPUs.", "r²SCANh single point with band energies (45 atoms, 9 k-points, bands at 1 k-point): 53 s on 16 vCPUs (AMD EPYC).", "Together these used 65 vCPU-minutes."]}}